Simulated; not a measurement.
{"material": "amorphous Hf₀.₇Ta₀.₃O₁.₃₁N₀.₅₆ on monolayer MoS₂", "family": "amorphous insulators on monolayer channels", "design": {"channel": "MoS2", "host": "Hf", "guest": "Ta", "share": 0.3, "nitrogen": 0.3}, "what": "one periodic stack of amorphous Hf₀.₇Ta₀.₃O₁.₃₁N₀.₅₆ and monolayer MoS₂, with two interfaces", "formula": "Hf28Mo12Ta12H8N24O54S24", "method": "A stack is periodic, with one perfect trigonal prismatic sheet of 12 formula units between the two faces of a film of the insulator. The film was melted and quenched alone by the learned potential PET-MAD, with every mass set to 25 u, and four hydrogens on each face, which extra anions balance (two H₂O in an oxide). Restraints kept it within 21 Å, the anions apart, and each hydrogen on an anion near its face. That potential, with D3's dispersion, laid the sheet on the film and set the stack's height. Then r²SCAN+rVV10 relaxed its atoms for up to about eight steps at Γ, and r²SCAN at one other k-point lined up the sheet and the film's middle by the potentials at their atoms. The insulator's edges are medians over 6 cells of the glass alone, which PET-MAD quenched and r²SCAN relaxed. They are from PBE0 with 1/ε∞ of exact exchange, in one snapshot of PET-MAD's zero-point and 300 K vibrations. The sheet is cut from the 2H crystal, as r²SCAN+rVV10 relaxes that. Its edges are the free sheet's in HSE06, each moved as spin–orbit coupling moves r²SCAN's. The code is our DFT code, but for the crystal, the spin–orbit shifts and the glass's ε∞, which are VASP's.", "check_against_measurements": {"summary": "This method failed its check, against 20 barriers for holes by photoemission on MoS₂ and WS₂ of one or more layers. A change of insulator was 1.31 eV off (root mean square), where 0.5 was allowed and predicting no change gives 1.28. The values were 1.0 eV off, and the worst, one each of TiO₂ and ZnO, 2.5 eV. Three changes of channel on silica were 0.95 eV off, against 0.57. Six conduction edges by internal photoemission were from 0.4 eV too low to 1.4 eV too high. These figures are from before hydrogen was tethered to the anions in the melt. The channel's gap, which the barrier for electrons subtracts, is unchecked, as are the density, the permittivity and the bonds.", "properties": {}}, "caveats": ["The barriers rest on the dipoles of the film's faces, which the potential and the assumed amount of hydrogen set, and the standard errors leave that out. The potential feels no long-range field, and nothing keeps a film unpolarised. So a stack's barriers are for the film's middle, between faces whose own can differ by 2 eV. An insulator that is grown on a sheet may meet it quite differently, and its screening of the sheet's gap isn't included.", "A stack has a gap if r²SCAN gives it over 0.3 eV at its one k-point. The others are averaged in, and the mean is unsound if they are the majority.", "By our own rule, a cell is partly crystallised if its cations' strongest Bragg peak is over half a perfect crystal's. Glassy ones have 0.15 to 0.4 of it, and some lie between.", "The hybrid's gaps of these glasses can miss those of real films by about 2 eV either way. Silica's is 9.9 eV against a measured 8.9 (Afanas'ev and Stesmans, 2000).", "The quick quench leaves defects in some films, such as molecules of water, or silicon with under four anions."], "against_photoemission": "This very pair wasn't compared. In the check's HfO₂ on multilayer MoS₂, the barrier for holes is 0.19 eV above the median of 2 series of measurements (whose values span 0.2 eV). Nitrogen moves the valence edge, and this design may miss by another amount.", "this_stack": {"electron_barrier_ev": 1.546, "hole_barrier_ev": 0.348, "r2scan_gap_at_one_k_point_ev": 1.707}, "mean_of_all_stacks": {"electron_barrier_ev": 1.289, "hole_barrier_ev": 0.604, "percent_with_a_gap": 100.0}, "partly_crystallised": false, "strongest_bragg_peak_of_the_cations": 0.21, "closest_pair_across_without_hydrogen": {"atoms": "S–O", "angstrom": 3.05}, "hydrogens_on_no_anion": 0, "oxygens_with_two_or_more_hydrogens": 0, "quench_ps": 14.4, "structure_from_learned_potential": {"lattice_angstrom": [[11.0, 0.0, 0.0], [-5.5, 9.526, 0.0], [0.0, 0.0, 24.766]], "sites_fractional": [["Mo", 0.1556, 0.6451, 0.0597], ["S", 0.8232, 0.3139, 0.9978], ["S", 0.8239, 0.3123, 0.1227], ["Mo", 0.3236, 0.9818, 0.0607], ["S", 0.9888, 0.6474, 0.9979], ["S", 0.9917, 0.6471, 0.1234], ["Mo", 0.1578, 0.1475, 0.0612], ["S", 0.8246, 0.8149, 0.9994], ["S", 0.8254, 0.8156, 0.1245], ["Mo", 0.3245, 0.4803, 0.0608], ["S", 0.9913, 0.1463, 0.998], ["S", 0.9913, 0.1484, 0.1237], ["Mo", 0.4922, 0.8139, 0.0603], ["S", 0.1585, 0.4801, 0.9971], ["S", 0.1569, 0.4804, 0.1229], ["Mo", 0.4903, 0.3138, 0.0623], ["S", 0.1567, 0.9809, 0.9982], ["S", 0.1574, 0.981, 0.124], ["Mo", 0.6581, 0.6476, 0.062], ["S", 0.3253, 0.3137, 0.9988], ["S", 0.3233, 0.3145, 0.1243], ["Mo", 0.8244, 0.9809, 0.0613], ["S", 0.4927, 0.6467, 0.9984], ["S", 0.4901, 0.648, 0.1239], ["Mo", 0.6568, 0.1466, 0.0607], ["S", 0.3242, 0.8148, 0.9977], ["S", 0.3223, 0.8121, 0.1212], ["Mo", 0.8235, 0.4802, 0.0612], ["S", 0.4908, 0.1489, 0.9985], ["S", 0.4903, 0.1459, 0.1244], ["Mo", 0.9907, 0.8144, 0.0613], ["S", 0.6558, 0.4792, 0.9999], ["S", 0.658, 0.4808, 0.125], ["Mo", 0.9911, 0.3135, 0.06], ["S", 0.6586, 0.9812, 0.998], ["S", 0.6572, 0.9808, 0.1235], ["Hf", 0.657, 0.0795, 0.7219], ["Hf", 0.2883, 0.5574, 0.8284], ["Ta", 0.0376, 0.5249, 0.641], ["O", 0.9766, 0.9107, 0.324], ["Hf", 0.9435, 0.8839, 0.6021], ["O", 0.8619, 0.5262, 0.6586], ["N", 0.1087, 0.8703, 0.6349], ["Ta", 0.8274, 0.9862, 0.492], ["Hf", 0.1664, 0.0599, 0.4816], ["N", 0.8675, 0.4496, 0.4914], ["O", 0.6224, 0.3513, 0.5751], ["O", 0.5692, 0.2427, 0.2654], ["O", 0.0798, 0.4753, 0.833], ["N", 0.4358, 0.9663, 0.5761], ["O", 0.4947, 0.4414, 0.3442], ["O", 0.031, 0.2279, 0.7787], ["N", 0.44, 0.7626, 0.52], ["Hf", 0.6536, 0.3082, 0.4902], ["Hf", 0.6004, 0.3221, 0.339], ["N", 0.4541, 0.1065, 0.4705], ["Ta", 0.9688, 0.1754, 0.3856], ["O", 0.6275, 0.658, 0.7696], ["N", 0.8032, 0.5084, 0.3314], ["O", 0.449, 0.5528, 0.4489], ["O", 0.5705, 0.4316, 0.4785], ["Hf", 0.8072, 0.7063, 0.811], ["N", 0.0317, 0.1105, 0.6273], ["N", 0.1398, 0.2235, 0.3459], ["N", 0.7595, 0.9591, 0.5699], ["O", 0.8042, 0.0682, 0.3451], ["O", 0.5693, 0.8748, 0.7483], ["Ta", 0.5164, 0.9721, 0.5021], ["O", 0.1396, 0.6187, 0.2426], ["Hf", 0.235, 0.8199, 0.5872], ["Hf", 0.3192, 0.3871, 0.3854], ["O", 0.1157, 0.6138, 0.4526], ["Hf", 0.2729, 0.6965, 0.3048], ["O", 0.1817, 0.7544, 0.7453], ["O", 0.3562, 0.4269, 0.8208], ["O", 0.7046, 0.3264, 0.4088], ["O", 0.5142, 0.8236, 0.3228], ["Ta", 0.3725, 0.0107, 0.4038], ["O", 0.3761, 0.6046, 0.2569], ["N", 0.9867, 0.3606, 0.5991], ["Hf", 0.4096, 0.0445, 0.2785], ["O", 0.2789, 0.2699, 0.4524], ["O", 0.2247, 0.4662, 0.4984], ["N", 0.9187, 0.92, 0.8321], ["O", 0.3899, 0.7123, 0.8767], ["N", 0.7263, 0.632, 0.8848], ["Hf", 0.3655, 0.7775, 0.7103], ["O", 0.6135, 0.5048, 0.6856], ["Hf", 0.5623, 0.1562, 0.6093], ["N", 0.694, 0.014, 0.4519], ["Hf", 0.3953, 0.1547, 0.717], ["Hf", 0.69, 0.803, 0.7088], ["Ta", 0.6137, 0.9677, 0.3747], ["Ta", 0.2398, 0.2324, 0.6244], ["O", 0.3099, 0.3103, 0.6977], ["O", 0.2862, 0.8788, 0.3318], ["Hf", 0.3237, 0.6542, 0.4501], ["O", 0.9243, 0.6881, 0.25], ["O", 0.6146, 0.2474, 0.6848], ["O", 0.8473, 0.56, 0.7846], ["O", 0.7261, 0.1233, 0.6436], ["N", 0.1793, 0.9781, 0.4082], ["Ta", 0.1584, 0.0529, 0.3371], ["O", 0.2365, 0.055, 0.2681], ["N", 0.2287, 0.6775, 0.6452], ["Hf", 0.7214, 0.4204, 0.7313], ["N", 0.1838, 0.0361, 0.7421], ["O", 0.392, 0.8763, 0.2396], ["O", 0.9402, 0.1921, 0.5225], ["Hf", 0.987, 0.6778, 0.5011], ["Hf", 0.6983, 0.5419, 0.6108], ["O", 0.8724, 0.6535, 0.4312], ["Hf", 0.9131, 0.4885, 0.4032], ["N", 0.7706, 0.2614, 0.7691], ["O", 0.8187, 0.0121, 0.7187], ["Hf", 0.5743, 0.7602, 0.5776], ["O", 0.5202, 0.3294, 0.7662], ["O", 0.7163, 0.7808, 0.4931], ["N", 0.9872, 0.0645, 0.4387], ["O", 0.6688, 0.1596, 0.5375], ["O", 0.0654, 0.5789, 0.3397], ["Hf", 0.9903, 0.0283, 0.7633], ["O", 0.5499, 0.566, 0.5663], ["O", 0.5214, 0.7603, 0.6556], ["Hf", 0.3752, 0.4102, 0.5177], ["Hf", 0.8286, 0.7112, 0.3191], ["O", 0.0332, 0.4454, 0.711], ["N", 0.4263, 0.8686, 0.4247], ["Hf", 0.6678, 0.6306, 0.4424], ["N", 0.321, 0.5724, 0.365], ["O", 0.749, 0.7565, 0.6334], ["O", 0.2906, 0.4034, 0.5959], ["O", 0.3809, 0.1721, 0.3537], ["O", 0.9807, 0.3371, 0.4178], ["N", 0.4371, 0.9941, 0.7062], ["O", 0.1653, 0.8671, 0.5151], ["O", 0.0765, 0.612, 0.5604], ["O", 0.6737, 0.6741, 0.2629], ["O", 0.8502, 0.365, 0.2406], ["O", 0.3466, 0.5988, 0.7515], ["Hf", 0.0238, 0.4119, 0.5154], ["N", 0.5526, 0.0904, 0.3516], ["Hf", 0.5166, 0.6407, 0.3196], ["O", 0.2731, 0.1966, 0.5474], ["Ta", 0.9564, 0.5458, 0.2707], ["O", 0.9882, 0.9521, 0.5266], ["Ta", 0.8877, 0.1506, 0.6001], ["Hf", 0.4447, 0.4657, 0.7485], ["O", 0.8659, 0.6814, 0.5623], ["N", 0.6856, 0.7229, 0.3705], ["N", 0.9084, 0.8212, 0.7294], ["O", 0.3748, 0.1652, 0.6358], ["Ta", 0.9691, 0.354, 0.7769], ["Ta", 0.0954, 0.8495, 0.714], ["H", 0.3664, 0.8473, 0.2023], ["H", 0.3851, 0.6183, 0.2184], ["H", 0.6851, 0.6581, 0.2255], ["H", 0.7473, 0.3092, 0.2411], ["H", 0.7211, 0.6898, 0.9154], ["H", 0.6768, 0.5301, 0.8961], ["H", 0.9219, 0.956, 0.87], ["H", 0.4785, 0.7694, 0.894]]}, "structure_after_r2scan": {"lattice_angstrom": [[11.0, 0.0, 0.0], [-5.5, 9.526, 0.0], [0.0, 0.0, 24.766]], "sites_fractional": [["Mo", 0.0901, 0.5888, 0.0615], ["S", 0.7572, 0.2563, 0.9987], ["S", 0.756, 0.2547, 0.1245], ["Mo", 0.2568, 0.9232, 0.0615], ["S", 0.9235, 0.5895, 0.9987], ["S", 0.9244, 0.589, 0.1248], ["Mo", 0.0905, 0.0892, 0.0622], ["S", 0.7581, 0.7576, 0.9998], ["S", 0.7576, 0.7561, 0.1253], ["Mo", 0.2566, 0.4224, 0.0618], ["S", 0.924, 0.0893, 0.999], ["S", 0.9241, 0.0901, 0.1253], ["Mo", 0.4243, 0.7566, 0.061], ["S", 0.0902, 0.4223, 0.9985], ["S", 0.0902, 0.4227, 0.125], ["Mo", 0.4237, 0.2565, 0.0623], ["S", 0.0899, 0.9227, 0.9987], ["S", 0.091, 0.9227, 0.1253], ["Mo", 0.5909, 0.5895, 0.0621], ["S", 0.257, 0.2557, 0.999], ["S", 0.2568, 0.2565, 0.1253], ["Mo", 0.7574, 0.9235, 0.0623], ["S", 0.4241, 0.5887, 0.9986], ["S", 0.4235, 0.5901, 0.1243], ["Mo", 0.5901, 0.0893, 0.0615], ["S", 0.2567, 0.7563, 0.9982], ["S", 0.2571, 0.7559, 0.1235], ["Mo", 0.7571, 0.4227, 0.062], ["S", 0.4235, 0.0903, 0.9988], ["S", 0.4237, 0.0895, 0.1251], ["Mo", 0.9246, 0.7562, 0.0621], ["S", 0.5902, 0.4226, 0.9991], ["S", 0.5909, 0.4232, 0.1254], ["Mo", 0.9238, 0.2562, 0.0619], ["S", 0.5915, 0.9233, 0.9984], ["S", 0.5901, 0.9227, 0.1247], ["Hf", 0.682, 0.0998, 0.7219], ["Hf", 0.3146, 0.5839, 0.8278], ["Ta", 0.0578, 0.5457, 0.6416], ["O", 0.9962, 0.9264, 0.3252], ["Hf", 0.9604, 0.9022, 0.6018], ["O", 0.8804, 0.5433, 0.6594], ["N", 0.1262, 0.8868, 0.6343], ["Ta", 0.8505, 0.0086, 0.4926], ["Hf", 0.1901, 0.0787, 0.4815], ["N", 0.8861, 0.4651, 0.491], ["O", 0.6418, 0.3682, 0.5758], ["O", 0.5884, 0.2551, 0.265], ["O", 0.1058, 0.4953, 0.8336], ["N", 0.4521, 0.9879, 0.5752], ["O", 0.5086, 0.4542, 0.3452], ["O", 0.0552, 0.2469, 0.7775], ["N", 0.4628, 0.7844, 0.5206], ["Hf", 0.6731, 0.3269, 0.4908], ["Hf", 0.6169, 0.3356, 0.3388], ["N", 0.4665, 0.1226, 0.47], ["Ta", 0.9843, 0.1856, 0.3835], ["O", 0.651, 0.677, 0.7704], ["N", 0.8207, 0.5223, 0.3306], ["O", 0.4671, 0.5713, 0.4502], ["O", 0.5891, 0.449, 0.4797], ["Hf", 0.8298, 0.7241, 0.8113], ["N", 0.0559, 0.1292, 0.6294], ["N", 0.1588, 0.2368, 0.3451], ["N", 0.7907, 0.9763, 0.5726], ["O", 0.8193, 0.0756, 0.3434], ["O", 0.5929, 0.8947, 0.7484], ["Ta", 0.5326, 0.9904, 0.5016], ["O", 0.1547, 0.6328, 0.2421], ["Hf", 0.2533, 0.8376, 0.5864], ["Hf", 0.3339, 0.4025, 0.386], ["O", 0.1322, 0.6279, 0.4532], ["Hf", 0.2869, 0.7093, 0.3054], ["O", 0.2065, 0.7735, 0.7462], ["O", 0.3803, 0.4522, 0.8227], ["O", 0.7198, 0.3431, 0.4091], ["O", 0.5258, 0.8363, 0.3225], ["Ta", 0.3897, 0.0251, 0.4032], ["O", 0.3899, 0.6151, 0.2581], ["N", 0.011, 0.3798, 0.6017], ["Hf", 0.4278, 0.0566, 0.277], ["O", 0.2994, 0.2883, 0.4531], ["O", 0.2414, 0.4814, 0.4993], ["N", 0.9406, 0.9395, 0.8293], ["O", 0.4198, 0.7422, 0.8751], ["N", 0.7392, 0.6212, 0.8814], ["Hf", 0.3879, 0.7975, 0.7094], ["O", 0.6314, 0.5218, 0.6863], ["Hf", 0.5828, 0.1741, 0.6099], ["N", 0.7131, 0.0316, 0.4525], ["Hf", 0.4161, 0.1713, 0.7182], ["Hf", 0.7115, 0.8211, 0.7089], ["Ta", 0.6308, 0.98, 0.375], ["Ta", 0.2628, 0.2512, 0.6258], ["O", 0.3308, 0.3282, 0.6996], ["O", 0.3018, 0.8939, 0.3304], ["Hf", 0.341, 0.6695, 0.4512], ["O", 0.9414, 0.7071, 0.2511], ["O", 0.6368, 0.2656, 0.686], ["O", 0.8756, 0.5847, 0.7827], ["O", 0.7465, 0.1419, 0.6429], ["N", 0.1985, 0.9966, 0.4072], ["Ta", 0.1801, 0.0692, 0.3352], ["O", 0.2573, 0.0704, 0.2656], ["N", 0.2508, 0.6988, 0.6443], ["Hf", 0.7422, 0.437, 0.7326], ["N", 0.2036, 0.0493, 0.7399], ["O", 0.4048, 0.8866, 0.2362], ["O", 0.9578, 0.2112, 0.5247], ["Hf", 0.0042, 0.695, 0.5005], ["Hf", 0.7184, 0.5594, 0.6116], ["O", 0.8885, 0.6697, 0.4306], ["Hf", 0.9305, 0.5015, 0.4028], ["N", 0.797, 0.2838, 0.7693], ["O", 0.8414, 0.0315, 0.7158], ["Hf", 0.5989, 0.7782, 0.5776], ["O", 0.5416, 0.3477, 0.7674], ["O", 0.7371, 0.8017, 0.4935], ["N", 0.007, 0.0839, 0.4398], ["O", 0.6845, 0.1743, 0.5369], ["O", 0.0818, 0.5965, 0.339], ["Hf", 0.0146, 0.0493, 0.7601], ["O", 0.5712, 0.5838, 0.5661], ["O", 0.5444, 0.782, 0.655], ["Hf", 0.3942, 0.4271, 0.519], ["Hf", 0.8466, 0.7271, 0.3215], ["O", 0.0606, 0.4681, 0.7111], ["N", 0.4438, 0.8835, 0.4244], ["Hf", 0.6849, 0.6479, 0.4439], ["N", 0.3369, 0.5876, 0.3661], ["O", 0.7668, 0.7699, 0.6337], ["O", 0.3145, 0.4227, 0.5972], ["O", 0.3988, 0.1823, 0.3511], ["O", 0.9944, 0.3493, 0.4112], ["N", 0.463, 0.0142, 0.7056], ["O", 0.1858, 0.8814, 0.5134], ["O", 0.0915, 0.6277, 0.5612], ["O", 0.6918, 0.691, 0.2649], ["O", 0.8636, 0.3856, 0.2353], ["O", 0.3706, 0.6187, 0.7511], ["Hf", 0.0432, 0.4315, 0.5188], ["N", 0.5714, 0.1043, 0.352], ["Hf", 0.5335, 0.6566, 0.3201], ["O", 0.2941, 0.2147, 0.5484], ["Ta", 0.9711, 0.5621, 0.2696], ["O", 0.0119, 0.9698, 0.5264], ["Ta", 0.9118, 0.1689, 0.6024], ["Hf", 0.4674, 0.4836, 0.7497], ["O", 0.8845, 0.698, 0.5623], ["N", 0.7015, 0.7399, 0.3715], ["N", 0.9279, 0.8391, 0.7276], ["O", 0.3966, 0.1828, 0.6375], ["Ta", 0.9963, 0.3758, 0.7768], ["Ta", 0.1131, 0.862, 0.7129], ["H", 0.3476, 0.8451, 0.2044], ["H", 0.3943, 0.6269, 0.2195], ["H", 0.7079, 0.6808, 0.2273], ["H", 0.7607, 0.3281, 0.2391], ["H", 0.6734, 0.6365, 0.9053], ["H", 0.7269, 0.526, 0.8907], ["H", 0.9437, 0.9806, 0.8665], ["H", 0.51, 0.8206, 0.8837]]}, "definitions": "The barrier for holes is the channel's valence edge less the insulator's, and that for electrons is the insulator's conduction edge less the channel's. By our own rule, the glass's valence edge passes over one filled level for every 20 anions, which in oxides usually puts it 0.2 to 0.7 eV under the highest, and with nitrogen can put it further. Its conduction edge passes over up to as many empty levels that are spread over fewer than ten atoms.", "run_times": ["r²SCAN and HSE06 on the channel in our DFT code, 2 runs (3 to 12 atoms): 8 to 30 s each on 16 vCPUs (AMD EPYC, Intel Xeon).", "melt, quench and vibrations of the glass with PET-MAD, 6 runs (106 atoms): 1,118 to 2,559 s each on 4 vCPUs (AMD EPYC, Intel Xeon).", "r²SCAN relaxation of the glass in our DFT code, 6 runs (106 atoms): 169 to 480 s each on 16 vCPUs (AMD EPYC).", "levels of the glass in our DFT code, once with HSE06 and twice with dielectric-dependent PBE0, 6 runs (106 atoms): 411 to 628 s each on 16 vCPUs (AMD EPYC).", "melt and quench of the film with PET-MAD, 16 runs (126 atoms): 1,849 to 2,715 s each on 4 vCPUs (AMD EPYC).", "relaxation of the sheet on the film with PET-MAD and D3, 16 runs (162 atoms): 341 to 681 s each on 4 vCPUs (AMD EPYC, Intel Xeon).", "r²SCAN+rVV10 relaxation of the stack in our DFT code, 16 runs (162 atoms): 91 to 191 s each on 16 vCPUs (AMD EPYC)."]}